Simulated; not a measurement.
{"formula": "CuAgZn2", "space_group": "P4/mmm", "property": "surface energy and work function", "of": {"face": "(0 0 1)", "termination": "half a plane of Ag, with Zn at 1.80 Å beneath it as cut"}, "method": {"name": "r²SCAN on a slab", "program": "dft", "known_error": "In our r²SCAN tests, work functions were 0.2 eV too low on average and up to 0.7 (37 faces of 16 crystals), and five elements' mean surface energies within 21% of measurement; compounds' are untested."}, "notes": ["The surface stress is rough: in our test on one face of a metal, it went from 0.8 to 1.9 N/m with the mesh and the thickness.", "The cut leaves half of one plane on each side, and a face that ends in a whole plane can have very different values.", "The cut breaks 46.4 Ag–Zn (2.75 Å) and 11.6 Ag–Ag (2.94 Å) bonds per nm², for the two new faces together.", "The slab is bare and stoichiometric. A learned potential (PET-OMat) chose its cut and starting positions, from which r²SCAN relaxed it. A reconstruction may have been missed, and no other thickness was tried."], "structure": {"cell": {"a": 2.937, "c": 6.476}, "sites": [["Cu", "1a", 0, 0, 0], ["Ag", "1b", 0, 0, 0.5], ["Zn", "2h", 0.5, 0.5, 0.2215]], "relaxed_in": "r²SCAN", "starting_structure": "a calculated one from the Alexandria database", "slab": {"atoms": 16, "thickness_A": 13.0, "surface_cell": {"a": 2.94, "b": 5.87, "gamma": 90.0}}}, "values": {"surface_energy_J_per_m2": 1.35, "work_function_eV": 4.09, "tensile_surface_stress_averaged_over_directions_N_per_m": 0.6, "outer_atoms_move_out_from_slab_middle_A": {"Ag": -0.32}}, "ground_state": {"method": "r²SCAN", "program": "dft", "energy_above_hull_meV_per_atom": 24, "magnetic_order": "none"}, "notes_on_the_results": {"notes": ["Another cut of this face gives 1.15 J/m², as the mean of its two sides."]}, "run_times": {"this_property": ["The learned potential PET-OMat, first guess at the structure, which DFT may not use (4 atoms): 8 s on 4 vCPUs (Intel Xeon).", "The learned potential PET-OMat, screening and relaxations of candidate slabs, 3 runs (at most 112 atoms): from 31 s (1 face) to 1.9 min (14 faces) on 16 vCPUs, summing to 3.2 min.", "r²SCAN relaxation in a fixed cell (28 atoms, 65 k-points, cell with vacuum, 5 steps): 86 s on 4 vCPUs (Intel Xeon 6975P-C).", "r²SCAN single point, 3 runs: from 6 s (4 atoms, 3,971 k-points) to 80 s (28 atoms, 133 k-points, cell with vacuum) on 4 vCPUs (AMD EPYC), summing to 1.8 min.", "r²SCAN relaxation in a fixed cell (8 atoms, 169 k-points, cell with vacuum, 5 steps): 16 s on 4 vCPUs (Intel Xeon).", "r²SCAN relaxation in a fixed cell, 3 runs (cell with vacuum): from 18 s (16 atoms, 91 k-points, 4 steps) to 34 s (20 atoms, 78 k-points, 4 steps) on 16 vCPUs, summing to 77 s.", "r²SCAN single point, 3 runs: from 19 s (8 atoms, 361 k-points, cell with vacuum) to 31 s (8 atoms, 2,185 k-points) on 4 vCPUs (Intel Xeon), summing to 69 s.", "r²SCAN single point, 4 runs: from 12 s (16 atoms, 190 k-points, cell with vacuum) to 41 s (40 atoms, 95 k-points, cell with vacuum) on 16 vCPUs, summing to 94 s.", "Together these used 1.9 vCPU-hours.", "These runs were for 5 cuts of its faces together."]}}